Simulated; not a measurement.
{"formula": "Tl3AsS3", "space_group": "R3m", "property": "Bader charges", "method": {"name": "r²SCAN+rVV10, with Bader's analysis of the density", "program": "our DFT code", "known_error": "In our tests on over 100 crystals, our DFT code's and VASP's mean charges of an element differed by 0.01 e in the median, and by about 0.3 e at most, in perchlorates, where our DFT code's match a calculation with all the electrons."}, "notes": ["A Bader charge is not an oxidation state: in a salt it's usually smaller, and in an alloy it also counts how the atoms share the space.", "Our own script averages the atoms' charges, and gives any maximum of the density on a bond between two like atoms of a non-metal or metalloid to those atoms.", "The values leave out spin–orbit coupling.", "The remaining notes are on the crystal's structure and ground state.", "Without spin–orbit coupling, a narrow gap in r²SCAN+rVV10 of a compound of Sb, Te, Hg or Tl can be too wide as well as too narrow."], "values": {"mean_charges_e": {"Tl": 0.56, "As": 0.79, "S": -0.82}, "mean_basin_volumes_Å3": {"Tl": 28.7, "As": 19.5, "S": 26.5}}, "structure": {"cell": {"a": 9.561, "c": 7.005}, "sites": [["Tl", "9b", 0.1289, 0.8711, 0], ["As", "3a", 0, 0, 0.575], ["S", "9b", 0.1227, 0.8773, 0.4344]], "relaxed_in": "r²SCAN+rVV10", "starting_structure": "a measured one from the Crystallography Open Database"}, "ground_state": {"method": "r²SCAN+rVV10", "program": "our DFT code", "energy_above_hull_meV_per_atom": 0, "magnetic_order": "none"}, "run_times": {"this_property": ["Our DFT code, r²SCAN+rVV10 single point with Bader charges (7 atoms, 208 k-points): 16 s on 4 vCPUs (AMD EPYC)."]}}